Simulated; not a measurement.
{"what": "The least recoil energy that knocks HfF₂ off a surface, as in sputtering and in the ion step of plasma atomic layer etching", "surface": "hydroxylated monoclinic HfO₂(-111), with 2.3 terminal OH and 2.3 bridging OH per nm², then modified (OH replaced by F: 4 in the cell, or 3.1 per nm²)", "kick": "It's given to the group HfF₂, led by its Hf, with ligands that it shared with its neighbours, along the outward normal. All its atoms get the same velocity, whereas a real collision usually hits one. Of a recoil of the Hf alone, only 82% would be the motion of the group as a whole, so its threshold could be quite different.", "series": "Other records change the material, its ending, the modifier, its coverage, the kicked atoms or the angle.", "method": "Born–Oppenheimer molecular dynamics in plane-wave PAW DFT, with r²SCAN in VASP, a cutoff of 400 eV and no dipole correction. It has Γ alone, Gaussian smearing of 0.08 eV, whose free energy it follows, and the PAW files F, H, Hf_pv and O.", "search": "The kicked atoms are given one common velocity, and the rest start still, at 0 K. Velocity Verlet moves them on VASP's forces, with no thermostat and a time step that keeps each move under about 0.1 Å. As bonds stretch, the electrons are solved again from spin-polarised starts, and a lower state is taken. A trial near the threshold then goes back to about where that state became the lower. The energy that it still gains is added to the outward motion of the kicked atoms and their ligands. A trial ends once the leading atom has turned back, or has come clear, with whatever it carries, by 2.5 Å more than the covalent radii's sum and at least 4 Å, or by 0.8 Å less once it's over the whole slab and pulled by under 0.2 eV/Å. One that does neither in 1.6 ps or 700 steps, or that nears the slab's next image, counts as not leaving. One that is clear counts as leaving if it has energy to spare. That is its kinetic energy along the normal, less the binding that remains and the numerical drift of the total energy, of which a hot molecule, or one with atoms that weren't kicked, is charged only its rise's share. The binding comes from the slab and the fragment calculated apart, each neutral and as it stands. Kicks are tried until one that takes it off and one that doesn't lie within 6%. That assumes that a stronger kick never does less, which can fail where the atom runs into others or can take them with it. Where that seemed likely, a weaker kick was tried too.", "limits": "This is one site and one direction, and counts only the first flight. What leaves is taken to be neutral, and the electrons stay in their lowest state that was found. Their total spin is free to change, which a real flight may be too quick for, and would then cost more. There are no vibrations, which would spread the threshold, and no spin–orbit coupling, which would lower it for a heavy open-shell atom. It isn't the ion energy at which sputtering begins, since an ion passes on only part of its energy, and that has to be turned outwards.", "check_against_measurements": "Three thresholds in r²SCAN were checked against electron-beam damage. A threshold's largest part is the energy to free an atom, which was checked by 24 elements' cohesive energies, without zero-point or spin–orbit terms. In r²SCAN those are a mean of 0.36 eV (6%) off, and the differences between elements 0.51 eV (25%), of which 94% have the right sign. The three thresholds meet the marks that were set beforehand, and those differences miss theirs, of 20%. Neither check has a surface of this sort, so it's unchecked.", "slab": "Hf₃₆F₄H₈O₇₄, over 131 Å². The slab was cut from the bulk crystal, with 3 trilayers, of which the lowest is held. Water was split on it, at places that were sought with the learned potential PET-MAD and ranked in r²SCAN+rVV10. Its back has the same ending, which is held too. Of the surface before its modification: A terminal OH can lean over to bridge two Hf at almost no change of energy, so an adsorbate can move it. On the like face of ZrO₂ every OH is bridging. The modified layer is the lowest, in r²SCAN+rVV10 in our DFT code, of those that learned potentials proposed after 5,264 trial structures. A plasma leaves a layer that is less ordered, and often thicker. Its lattice is r²SCAN+rVV10's, from our DFT code. Its free atoms were relaxed in r²SCAN in VASP, to a largest force of 0.03 eV/Å.", "threshold_in_r²SCAN": {"eV": 17.0, "between_eV": [16.46, 17.37], "found": "where the spare energy vanishes, by interpolation", "the_Hf_leaves_just_above_it_as": "HfF₂O", "note": "After a kick of 16.46 eV, HfF₂O comes clear, but too slowly along the normal to get away. It then still has 0.9 eV of sideways motion, and wasn't followed further, so it might bounce off, and a kick under this threshold remove it in the end."}, "the_kicked_atoms": {"about": "In r²SCAN, before the kick. Bonds are judged by distance, up to 1.25 times the covalent radii's sum, but none is counted between a compound's cations, and only one for an H on a non-metal. Bader's charges scatter by about 0.1 e between like atoms.", "kicked_mass_Da": 216.5, "depth_of_the_Hf_under_the_highest_atom_Å": 1.85, "bonds_to_the_rest_Å": {"Hf–O": [2.13, 2.16, 2.17, 2.2, 2.33], "F–Hf": [2.04]}, "bonds_within_the_group_Å": {"Hf–F": [1.91, 2.18]}, "Bader_charges_e": {"the_kicked_Hf": 2.7, "the_whole_group": 1.27, "mean_of_the_atoms_that_hold_it": {"Hf": 2.65, "O": -1.31}}, "the_slab's_gap_on_these_k_points_eV": 4.91}, "frozen_removal_energy": {"about": "The energy to take the kicked atoms far away with every atom frozen, theirs and the slab's, as single points on the r²SCAN structure. The slab and the free atoms are each neutral, and each the lowest that a few starting spins led to. The other methods start from r²SCAN's electronic states, and only rVV10 has long-range dispersion. Nothing relaxes, so it's more than a desorption energy.", "eV": {"r²SCAN": 17.84, "r²SCAN+rVV10": 18.27, "PBEsol": 17.17, "RPBE": 15.06, "HSE06": 17.98}, "the_methods": "agree that it costs energy", "spread_eV": 3.21, "spread_%_of_r²SCAN's": 18.0, "moments_in_r²SCAN_μB": {"free HfF₂": 0, "the slab that is left": 2.0}}, "trials_in_r²SCAN": [{"kick_eV": 16.46, "outcome": "HfF₂O comes clear, but would fall back", "after_fs": 499, "steps_calculated": 333, "highest_rise_of_the_group's_centre_Å": 4.83, "binding_that_remains_eV": 0.32, "spare_eV": -0.43, "drift_of_the_total_energy_%_of_the_kick": 5.2}, {"kick_eV": 17.37, "outcome": "HfF₂O leaves", "after_fs": 282, "steps_calculated": 188, "highest_rise_of_the_group's_centre_Å": 4.64, "binding_that_remains_eV": 0.24, "spare_eV": 0.3, "drift_of_the_total_energy_%_of_the_kick": 3.3}, {"kick_eV": 22.31, "outcome": "HfF₂O leaves", "after_fs": 204, "steps_calculated": 136, "highest_rise_of_the_group's_centre_Å": 5.09, "kinetic_energy_along_the_normal_eV": 3.62, "binding_that_remains_eV": 0.25, "spare_eV": 3.15, "drift_of_the_total_energy_%_of_the_kick": 2.4}, {"kick_eV": 25.28, "outcome": "HfF₂O leaves", "after_fs": 178, "steps_calculated": 119, "highest_rise_of_the_group's_centre_Å": 5.08, "kinetic_energy_along_the_normal_eV": 5.13, "binding_that_remains_eV": 0.29, "spare_eV": 4.64, "drift_of_the_total_energy_%_of_the_kick": 1.8}], "the_slowest_flight_that_left": {"about": "In r²SCAN, after the kick of 17.37 eV. The rise, the kinetic energy and the pull are along the normal, for the centre of mass of the kicked atoms with any ligands that hung on them, less any that have broken away. Their moment is that within the PAW spheres, which hold only part of it.", "columns": ["fs", "rise_Å", "kinetic_energy_eV", "the_cell's_potential_energy_eV", "pull_back_eV_per_Å", "moment_μB"], "rows": [[13.3, 0.51, 15.61, 1.59, 5.48, 0.0], [28.3, 1.04, 12.5, 3.68, 5.82, 0.0], [43.3, 1.52, 9.92, 5.48, 5.4, 0.0], [61.3, 2.01, 7.0, 8.11, 6.79, 0.0], [85.3, 2.52, 3.39, 9.97, 5.46, 0.0], [116.8, 3.02, 2.17, 11.22, 3.82, 0.0], [155.8, 3.51, 1.49, 12.51, 2.5, 0.0], [205.3, 4.01, 0.88, 13.03, 0.78, 0.0], [263.8, 4.5, 0.71, 13.39, 0.74, 0.0]], "hardest_pull_eV_per_Å": 7.52, "at_a_rise_of_Å": 2.32, "as_HfF₂O_comes_clear": {"angle_from_the_normal_deg": 48, "kinetic_energy_of_its_sideways_motion_eV": 0.88, "kinetic_energy_of_its_rotation_and_vibration_eV": 0.72, "kinetic_energy_of_the_slab_eV": 3.09, "largest_move_of_an_atom_of_the_slab_Å": 0.62}}, "tests_of_the_method": {"The frozen removal energy in r²SCAN on a shifted 2×2 mesh": {"eV": 17.85, "difference_eV": 0.01, "difference_%": 0.0}}, "structure": {"about": "In Å, with atoms counted from 0.", "cell": [[11.87, 0.0, 0.0], [-4.945, 11.033, 0.0], [0.0, 0.0, 25.2]], "symbols": ["H", "H", "H", "O", "O", "O", "H", "H", "H", "O", "O", "O", "O", "O", "O", "O", "O", "O", "Hf", "Hf", "Hf", "O", "O", "O", "Hf", "Hf", "Hf", "Hf", "Hf", "Hf", "O", "O", "O", "Hf", "Hf", "Hf", "O", "O", "O", "O", "O", "O", "O", "O", "O", "O", "O", "O", "O", "O", "O", "O", "O", "O", "Hf", "Hf", "Hf", "Hf", "Hf", "Hf", "O", "O", "O", "Hf", "Hf", "Hf", "O", "O", "O", "Hf", "Hf", "Hf", "O", "O", "O", "O", "O", "O", "O", "O", "O", "O", "O", "O", "O", "O", "O", "O", "O", "O", "Hf", "Hf", "Hf", "O", "O", "O", "Hf", "Hf", "Hf", "Hf", "Hf", "Hf", "O", "O", "O", "Hf", "Hf", "Hf", "O", "O", "O", "O", "O", "O", "O", "O", "F", "F", "F", "F", "H", "H"], "positions": [[0.148, 4.439, 2.0], [6.411, 8.122, 2.001], [5.751, 0.775, 2.004], [0.933, 4.409, 2.553], [7.196, 8.091, 2.554], [6.536, 0.742, 2.556], [1.708, 5.995, 2.787], [-3.897, 9.674, 2.787], [7.313, 2.317, 2.789], [2.221, 6.74, 3.193], [-3.384, 10.418, 3.194], [7.827, 3.063, 3.194], [-0.62, 7.793, 3.717], [10.59, 0.437, 3.717], [4.985, 4.115, 3.717], [4.84, 7.878, 3.891], [4.18, 0.523, 3.891], [-1.425, 4.201, 3.891], [9.5, 2.307, 4.263], [-1.71, 9.662, 4.263], [3.895, 5.984, 4.263], [2.403, 9.348, 4.307], [8.008, 5.67, 4.308], [1.743, 1.992, 4.309], [-1.849, 6.241, 4.467], [4.416, 9.918, 4.467], [3.756, 2.563, 4.468], [0.655, 3.841, 4.484], [6.92, 7.519, 4.484], [6.26, 0.164, 4.485], [-2.957, 8.05, 4.527], [8.253, 0.694, 4.528], [2.648, 4.372, 4.528], [1.168, 7.764, 4.787], [0.508, 0.409, 4.787], [6.774, 4.087, 4.787], [0.213, 5.793, 5.187], [6.478, 9.47, 5.187], [5.817, 2.116, 5.188], [-0.556, 2.245, 5.378], [5.71, 5.923, 5.378], [0.104, 9.6, 5.378], [2.897, 6.879, 5.728], [-2.708, 10.556, 5.728], [8.502, 3.201, 5.728], [-1.892, 6.47, 6.438], [4.371, 10.136, 6.429], [3.712, 2.773, 6.419], [6.619, 0.146, 6.789], [7.283, 7.517, 6.828], [1.009, 3.858, 6.78], [0.866, 7.659, 6.944], [6.469, 3.99, 6.942], [0.189, 0.291, 6.934], [-0.13, 5.662, 7.27], [5.504, 1.974, 7.284], [6.156, 9.341, 7.289], [5.985, 5.97, 7.611], [-0.274, 2.291, 7.532], [0.377, 9.644, 7.572], [4.224, 0.409, 7.543], [4.885, 7.768, 7.554], [-1.394, 4.089, 7.534], [-2.688, 10.859, 7.73], [2.935, 7.214, 7.741], [8.51, 3.494, 7.748], [9.644, 1.675, 7.736], [-1.588, 9.023, 7.712], [4.009, 5.374, 7.717], [-2.848, 7.463, 8.014], [8.358, 0.117, 7.979], [2.771, 3.78, 7.933], [8.039, 5.466, 8.346], [2.412, 9.167, 8.348], [1.754, 1.797, 8.281], [1.632, 5.659, 8.519], [7.232, 1.962, 8.482], [-3.97, 9.32, 8.549], [-1.06, 6.582, 8.879], [5.159, 10.247, 8.847], [4.536, 2.978, 8.814], [5.991, 6.267, 9.632], [0.366, 9.947, 9.598], [-0.211, 2.734, 9.538], [-2.327, 10.931, 9.824], [8.809, 3.519, 9.908], [3.254, 7.257, 9.912], [-3.209, 7.347, 10.091], [3.074, 11.072, 10.056], [2.39, 3.645, 9.992], [2.114, 9.077, 10.488], [7.734, 5.368, 10.462], [1.508, 1.698, 10.441], [0.14, 5.068, 11.091], [6.383, 8.835, 11.161], [5.578, 1.379, 10.78], [-3.563, 9.377, 10.719], [7.563, 1.94, 10.794], [2.031, 5.638, 10.569], [-1.08, 6.863, 10.829], [5.161, 10.619, 10.784], [4.483, 3.224, 10.772], [0.95, 7.439, 10.943], [6.494, 3.774, 10.953], [0.204, 0.151, 10.606], [-1.25, 3.465, 11.033], [-0.676, 10.836, 11.114], [4.977, 7.243, 11.273], [-1.515, 8.811, 11.256], [3.884, 5.182, 11.344], [9.697, 1.585, 11.355], [-2.315, 5.311, 11.504], [3.913, 9.12, 11.458], [3.266, 1.729, 11.51], [1.048, 10.05, 12.111], [0.386, 2.55, 12.081], [4.547, 7.116, 13.127], [7.398, 1.477, 12.688], [6.793, 6.3, 12.02], [-2.889, 10.514, 12.315], [0.271, 1.927, 12.81], [1.565, 10.713, 12.608]], "held_atoms": [0, 1, 2, 3, 4, 5, 6, 7, 8, 9, 10, 11, 12, 13, 14, 15, 16, 17, 18, 19, 20, 21, 22, 23, 24, 25, 26, 27, 28, 29, 30, 31, 32, 33, 34, 35, 36, 37, 38, 39, 40, 41, 42, 43, 44], "kicked_atoms": [107, 116, 118], "direction_of_the_kick": [0, 0, 1], "moves_of_over_0.2_Å_by_the_end_of_the_trial_at_17.37_eV": {"O 74": [0.05, 0.12, 0.19], "O 79": [-0.03, -0.28, 0.13], "O 80": [0.06, -0.23, 0.03], "O 81": [0.08, -0.55, -0.03], "O 82": [-0.04, -0.15, 0.12], "O 83": [0.19, 0.08, 0.19], "O 86": [-0.22, -0.03, 0.13], "O 89": [0.41, 0.28, 0.37], "Hf 90": [0.05, -0.08, 0.37], "Hf 91": [0.08, -0.14, -0.16], "Hf 92": [0.12, -0.05, 0.21], "O 94": [0.14, 0.26, 0.44], "O 95": [0.14, -0.14, 0.03], "Hf 97": [0.23, -0.09, 0.25], "Hf 98": [-0.24, 0.09, -0.11], "Hf 99": [-0.15, 0.01, 0.15], "Hf 100": [0.02, -0.17, 0.13], "Hf 101": [0.32, -0.21, 0.0], "O 102": [-0.17, -0.01, 0.25], "O 103": [0.11, -0.08, 0.39], "Hf 105": [0.09, -0.03, 0.2], "Hf 107": [-1.46, 0.75, 4.76], "O 109": [-1.74, 1.87, 4.39], "O 111": [-0.06, 0.01, 0.21], "O 112": [-0.17, 0.33, 0.38], "O 113": [0.2, 0.03, 0.11], "O 114": [-0.1, 0.01, 0.27], "O 115": [0.1, 0.06, 0.23], "F 116": [-1.33, 1.77, 4.51], "F 118": [-1.5, 0.86, 3.66], "F 119": [0.17, 0.27, -0.11], "H 120": [0.13, 0.15, 0.3], "H 121": [-0.09, 0.04, 0.21]}}, "run_times": ["r²SCAN relaxation in VASP (122 atoms): 883 s on 32 vCPUs (AMD EPYC).", "single point in VASP (r²SCAN), 8 runs (118 to 122 atoms): 145 to 1,269 s each on 32 vCPUs (AMD EPYC, Intel Xeon).", "single points of a free atom or molecule in VASP, in several spin states (r²SCAN), 5 runs (3 to 4 atoms): 112 to 334 s each on 16 vCPUs (AMD EPYC).", "a leg of a r²SCAN trajectory in VASP, 11 runs (122 atoms): 1,694 to 4,888 s each on 32 vCPUs (AMD EPYC, Intel Xeon).", "single points in VASP (r²SCAN, r²SCAN+rVV10, PBEsol, RPBE), 2 runs (119 to 122 atoms): 297 to 1,137 s each on 32 vCPUs (AMD EPYC).", "single points of a free atom or molecule in VASP, in several spin states (r²SCAN, r²SCAN+rVV10, PBEsol, RPBE) (3 atoms): 511 s on 16 vCPUs (AMD EPYC).", "r²SCAN single point in VASP, with Bader's charges by critic2 (122 atoms): 197 s on 32 vCPUs (Intel Xeon).", "single points in VASP (r²SCAN, HSE06), 2 runs (119 to 122 atoms): 868 to 6,295 s each on 32 vCPUs (AMD EPYC, Intel Xeon).", "single points of a free atom or molecule in VASP, in several spin states (r²SCAN, HSE06) (3 atoms): 460 s on 16 vCPUs (AMD EPYC)."]}